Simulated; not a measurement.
{"property": "binding energies and charge levels of a defect pair", "host": "monoclinic HfO₂", "formula": "HfO2", "space_group": "P2_1/c", "defect": "Ca on a site of Hf next to F on a site of O", "symbol": "Ca_Hf–F_O", "method": "The defects' values and the gaps are calculated by DFT, and not measured. The main ones are the hybrid HSE06's, with PBE0's and r²SCAN's beside them where those were obtained. The program is the DFT code, a plane-wave PAW code, at 420 eV, with one mean-value k-point in each supercell. In every functional the cell is held at r²SCAN's lattice, and the host's sites and the distances between them are r²SCAN's. At each charge r²SCAN relaxed many starts in the small cell (sites, bonds made or broken, spins and random moves), and the best of those in the main cell. HSE06 then relaxed the best few at the charges that might be stable, with further starts where a carrier might settle on one atom. PBE0, whose gap is wider, relaxed HSE06's lowest states again. Charged cells have Kumagai and Oba's correction (Phys. Rev. B 89, 195205), by our own code, with the static permittivity. Band edges are the perfect crystal's in the same functional, a hybrid's from a coarse mesh plus r²SCAN's change to a fine one, and they aren't shifted to the measured gap. As a check of the size, r²SCAN's lowest structures were relaxed again in the large cell. There is no spin–orbit coupling, dispersion term or vibrational energy. Each run's spin is collinear and fixed. Open shells with no net spin were tried only on dangling bonds in a covalent crystal, or where some moments had turned over by themselves. Holes on separate anions were mostly tried only with parallel spins, so their net spin is undecided.", "known_error": "Against 60 measured levels of pairs, most of them in Si and none a deep one in an oxide, this method's HSE06 missed by 0.09 eV on average and by at most 0.42, so close levels or spins may be in the wrong order, and 14 of the 60 came out metastable or at or beyond a band's edge. Against 18 measured binding energies HSE06 missed by 0.21 eV on average and by at most 0.74, nearly always binding too strongly. Other functionals' values weren't checked against measurements. Levels in wide-gap oxides and nitrides are probably less sure, since they move with the share of exact exchange. The large cell moved about 95% of r²SCAN's levels and bindings by 0.09 eV or less, though it tends to move a layered host's further. Searching 61 defects again, with three times the random moves, found a lower state in HSE06 for 5 of them, by 0.2 to 0.5 eV, and at 7 of 183 stable charges.", "definitions": "The two parts are nearest neighbours of their kinds of site, and an interstitial lies beside its partner or on an atom beside it. A binding energy is the separate parts' energy less the pair's, so it's positive where they attract. At a fixed charge the parts share it in the cheapest way that their counted states allow, which may leave a hole (h⁺) or an electron (e⁻) to the crystal. At a given Fermi level each has its own stable charge, and electrons come and go at that level. A neutral defect is the lowest of its neutral state and its charged ones with their carriers given to the crystal, at the band's edge or self-trapped. Each charge has the lowest sites, shape and spin that were found for it, so a level may join states on unlike sites. Levels are thermodynamic. Stable charges, structures and unlabelled values are HSE06's. A level at or just beyond an edge is of a localised state, and may lie inside the real gap, above all where HSE06's is too narrow. Another functional's values are for the same charges, from its own valence band, and may lie outside its own gap. They're left out where no such state was obtained in it, or its lowest isn't counted. A state isn't counted if a carrier has over 30% of its weight spread on the far half of the atoms, so shallow, hydrogen-like levels are missing, and such a donor or acceptor shows as charged across the gap. Nor is one in which the host breaks down at an extreme charge, by joining its anions with more holes than the parts bring or by further atoms leaving their sites, though most that have a milder charge's shape do count, as do most pairs with v_O at +2. Such states weren't searched in full. A state's energy is its cell's less the perfect cell's, with its electrons exchanged at the valence band's top and no reservoir for its atoms. Its nearest atoms are in Å from its middle. An atom's moment is the spin in its share of the cell, which can be a neighbour's dangling bond's. A small v is a vacancy.", "notes_with_values_in_HSE06_unless_they_name_another_method": ["Some of these results are doubtful; see the notes after them."], "band_gap_eV": {"HSE06": 5.69, "PBE0": 6.45, "r2SCAN": 4.59}, "binding_energies": {"at_fixed_charge": [{"reaction": "Ca_Hf(0) + F_O(+1) → Ca_Hf–F_O(+1)", "binding_eV": {"HSE06": 0.47, "PBE0": 0.47, "r2SCAN": 0.45, "r2SCAN_in_the_large_cell": 0.46}}, {"reaction": "Ca_Hf(-2) + F_O(+1) → Ca_Hf–F_O(-1)", "binding_eV": {"HSE06": 1.02, "PBE0": 1.02, "r2SCAN": 0.99, "r2SCAN_in_the_large_cell": 0.99}}], "by_fermi_level_in_HSE06": [{"fermi_level": "the host's own trapped hole's", "reaction": "Ca_Hf(0) + F_O(+1) → Ca_Hf–F_O(+1)", "doubt": "Undecided, since in HSE06 it would move by -0.7 eV with the rearranged states that aren't counted.", "binding_eV": {"HSE06": 0.47}}, {"fermi_level": "mid-gap", "reaction": "Ca_Hf(-2) + F_O(+1) → Ca_Hf–F_O(-1)", "binding_eV": {"HSE06": 1.02}}, {"fermi_level": "the conduction band's bottom", "reaction": "Ca_Hf(-2) + F_O(-1) → Ca_Hf–F_O(-1) + 2 e⁻", "binding_eV": {"HSE06": 0.82}}], "between_neutral_defects_in_HSE06": {"binding_eV": {"HSE06": 4.79}, "with_their_carriers_in_the_crystal": []}, "further_apart_in_r2SCAN": {"charge": -1, "about": "Some pairings beyond nearest neighbours, on the nearest pair's kinds of site, each relaxed once at its spin, with no search. A negative energy means that it's bound more strongly.", "pairings": [{"sites_apart_Å": 3.57, "energy_above_the_nearest_pair_eV": {"r2SCAN": 0.57}}, {"sites_apart_Å": 3.73, "energy_above_the_nearest_pair_eV": {"r2SCAN": 0.65}}, {"sites_apart_Å": 3.92, "energy_above_the_nearest_pair_eV": {"r2SCAN": 0.61}}, {"sites_apart_Å": 4.28, "energy_above_the_nearest_pair_eV": {"r2SCAN": 0.64}}, {"sites_apart_Å": 4.52, "energy_above_the_nearest_pair_eV": {"r2SCAN": 0.62}}, {"sites_apart_Å": 4.77, "energy_above_the_nearest_pair_eV": {"r2SCAN": 0.58}}, {"sites_apart_Å": 4.87, "energy_above_the_nearest_pair_eV": {"r2SCAN": 0.64}}, {"sites_apart_Å": 4.98, "energy_above_the_nearest_pair_eV": {"r2SCAN": 0.65}}]}}, "stable_charges_in_HSE06": [1, -1], "charge_transition_levels": [{"transition": "(+1/-1)", "above_valence_band_eV": {"HSE06": 0.94, "PBE0": 1.33, "r2SCAN": 0.13, "r2SCAN_in_the_large_cell": 0.14}, "below_conduction_band_in_HSE06_eV": 4.74}], "levels_of_metastable_charges_between": [{"transition": "(+1/0)", "above_valence_band_eV": {"HSE06": 1.2, "r2SCAN": 0.22}, "below_conduction_band_in_HSE06_eV": 4.49}, {"transition": "(0/-1)", "above_valence_band_eV": {"HSE06": 0.69, "r2SCAN": 0.04}, "below_conduction_band_in_HSE06_eV": 5.0}], "levels_at_or_just_beyond_an_edge_in_HSE06": [{"transition": "(-1/-2)", "above_valence_band_eV": {"HSE06": 5.8, "PBE0": 6.21, "r2SCAN": 4.94}, "below_conduction_band_in_HSE06_eV": -0.11, "below_conduction_band_in_PBE0_eV": 0.24}], "parts_alone": {"Ca_Hf": {"stable_charges_in_HSE06": [0, -2], "charge_transition_levels": [{"transition": "(0/-2)", "above_valence_band_eV": {"HSE06": 1.22, "PBE0": 1.6, "r2SCAN": 0.4, "r2SCAN_in_the_large_cell": 0.41}, "below_conduction_band_in_HSE06_eV": 4.47}], "levels_of_metastable_charges_between": [{"transition": "(0/-1)", "above_valence_band_eV": {"HSE06": 1.55, "PBE0": 1.93, "r2SCAN": 0.52, "r2SCAN_in_the_large_cell": 0.55}, "below_conduction_band_in_HSE06_eV": 4.13}, {"transition": "(-1/-2)", "above_valence_band_eV": {"HSE06": 0.89, "PBE0": 1.27, "r2SCAN": 0.27, "r2SCAN_in_the_large_cell": 0.26}, "below_conduction_band_in_HSE06_eV": 4.8}]}, "F_O": {"stable_charges_in_HSE06": [1, 0, -1], "charge_transition_levels": [{"transition": "(+1/0)", "above_valence_band_eV": {"HSE06": 5.53, "PBE0": 5.93}, "below_conduction_band_in_HSE06_eV": 0.16}, {"transition": "(0/-1)", "above_valence_band_eV": {"HSE06": 5.65, "PBE0": 6.05}, "below_conduction_band_in_HSE06_eV": 0.04}]}}, "states": [{"method": "HSE06", "charge": 1, "stable_for_fermi_levels_eV": [0.0, 0.94], "net_spin_μB": 0, "structure": "One O lies between the sites, with 1 O at 1.45 Å, 2 Hf at 2.20 to 2.71 Å and 1 Ca at 2.25 Å. One Ca lies on a 7-fold site of Hf, with 6 O at 2.18 to 2.30 Å and 1 F at 2.22 Å. One F lies on a 3-fold site of O, with 2 Hf at 2.13 to 2.21 Å, 1 Ca at 2.22 Å and 3 O at 2.42 to 2.69 Å. A 3-fold site of O is empty, 1.18 Å from the O, 2.19 Å from the Ca and 2.82 Å from the F.", "energy_eV": {"HSE06": 13666.178}, "of_which_Kumagai_Oba_correction_eV": -0.045, "nearest_atoms": ["O 0.10 1.18 0.47", "Ca -1.13 -0.63 -0.03", "F 0.86 -1.56 0.25", "O 0.01 0.40 1.69", "Hf 1.97 -3.22 -0.49", "Hf 1.95 2.11 -0.30", "O -1.77 -2.10 -1.51", "Hf 1.61 -0.96 2.25", "O -2.20 -2.14 1.27", "O -2.07 0.62 -1.69", "O -2.65 0.68 1.11", "Hf -0.67 1.71 -2.72", "O 1.08 2.61 -2.15", "O 3.02 -2.09 1.21", "O 0.79 3.70 0.26", "O 2.61 0.58 1.02", "O 1.14 -2.44 -2.28", "O 0.55 0.14 -3.23", "Hf -1.48 1.71 2.60", "O 0.25 -2.32 2.85", "O 0.17 -4.14 -0.67", "O -1.62 3.20 -1.41", "O 0.25 2.79 2.92", "O 2.93 0.53 -1.57"], "next_state_found": {"method": "HSE06", "higher_by_eV": {"HSE06": 0.26}, "net_spin_μB": 0, "structure": "One F lies on a 3-fold site of O, with 2 Hf at 2.15 to 2.17 Å, 1 Ca at 2.32 Å and 4 O at 2.63 to 2.71 Å. One Ca lies on a 7-fold site of Hf, with 6 O at 2.20 to 2.39 Å and 1 F at 2.32 Å. Those two atoms are 2.32 Å apart. Of the host's other atoms, these have drawn together: O–O from 2.79 to 1.45 Å. Of the host's other atoms, these have drawn apart: O–Hf from 2.14 to 3.08 Å."}}, {"method": "HSE06", "charge": 0, "stable_for_fermi_levels_eV": null, "net_spin_μB": 1, "structure": "One Ca lies on a 7-fold site of Hf, with 1 F at 2.22 Å and 6 O at 2.24 to 2.38 Å. One F lies on a 3-fold site of O, with 2 Hf at 2.09 to 2.23 Å, 1 Ca at 2.22 Å and 2 O at 2.48 to 2.61 Å. Those two atoms are 2.22 Å apart. Its largest moments, in μB, are 0.62 on O and 0.34 on O.", "energy_eV": {"HSE06": 13667.38}, "of_which_Kumagai_Oba_correction_eV": 0}, {"method": "HSE06", "charge": -1, "stable_for_fermi_levels_eV": [0.94, 5.69], "net_spin_μB": 0, "structure": "One Ca lies on a 7-fold site of Hf, with 6 O at 2.18 to 2.39 Å and 1 F at 2.24 Å. One F lies on a 3-fold site of O, with 2 Hf at 2.09 to 2.22 Å, 1 Ca at 2.24 Å and 2 O at 2.47 to 2.61 Å. Those two atoms are 2.24 Å apart.", "energy_eV": {"HSE06": 13668.066}, "of_which_Kumagai_Oba_correction_eV": 0.229, "nearest_atoms": ["Ca -0.64 -0.84 0.37", "F 0.64 0.84 -0.37", "Hf 2.41 1.91 -0.08", "O 1.29 -1.84 0.66", "Hf -0.20 1.45 -2.33", "O -1.34 -2.33 -1.17", "O 0.20 -0.03 2.35", "O -1.80 -2.40 1.60", "O -2.28 0.44 1.42", "O -1.73 0.37 -1.37", "O 1.56 2.50 -1.95", "O 1.14 3.33 0.64", "O 1.00 -0.08 -2.95", "O -1.22 2.96 -1.07", "O 2.97 0.41 1.32", "O 3.37 0.31 -1.28"], "next_state_found": {"method": "HSE06", "higher_by_eV": {"HSE06": 0.1}, "net_spin_μB": 0, "structure": "One Ca lies on a 7-fold site of Hf, with 1 F at 2.20 Å and 6 O at 2.20 to 2.35 Å. One F lies on a 3-fold site of O, with 2 Hf at 2.10 to 2.20 Å, 1 Ca at 2.20 Å and 3 O at 2.41 to 2.72 Å. Those two atoms are 2.20 Å apart."}}, {"method": "HSE06", "charge": -2, "stable_for_fermi_levels_eV": null, "net_spin_μB": 1, "structure": "One F lies on a 3-fold site of O, with 2 Hf at 2.14 to 2.19 Å, 1 Ca at 2.24 Å and 4 O at 2.47 to 2.77 Å. One Ca lies on a 7-fold site of Hf, with 6 O at 2.18 to 2.38 Å and 1 F at 2.24 Å. Those two atoms are 2.24 Å apart. Its largest moments, in μB, are 0.28 on Hf.", "energy_eV": {"HSE06": 13673.865}, "of_which_Kumagai_Oba_correction_eV": 0.593}, {"method": "HSE06", "charge": -3, "stable_for_fermi_levels_eV": null, "net_spin_μB": 0, "structure": "One Ca lies on a 7-fold site of Hf, with 6 O at 2.18 to 2.38 Å and 1 F at 2.23 Å. One F lies on a 3-fold site of O, with 2 Hf at 2.17 to 2.18 Å, 1 Ca at 2.23 Å and 4 O at 2.46 to 2.77 Å. Those two atoms are 2.23 Å apart.", "energy_eV": {"HSE06": 13679.749}, "of_which_Kumagai_Oba_correction_eV": 1.123}, {"method": "HSE06", "charge": -4, "stable_for_fermi_levels_eV": null, "net_spin_μB": 1, "structure": "One Ca lies on a 7-fold site of Hf, with 6 O at 2.20 to 2.41 Å and 1 F at 2.31 Å. One F lies 0.32 Å from a 3-fold site of O, with 2 Hf at 2.15 Å, 1 Ca at 2.31 Å and 5 O at 2.62 to 2.78 Å. Those two atoms are 2.32 Å apart. Its largest moments, in μB, are 0.26 on Hf and 0.23 on Hf.", "energy_eV": {"HSE06": 13686.048}, "of_which_Kumagai_Oba_correction_eV": 1.806}, {"method": "HSE06", "charge": -5, "stable_for_fermi_levels_eV": null, "net_spin_μB": 0, "structure": "One F lies 0.49 Å from a 3-fold site of O, with 2 Hf at 2.08 to 2.30 Å, 1 Ca at 2.18 Å and 4 O at 2.43 to 2.70 Å. One Ca lies on a 7-fold site of Hf, with 1 F at 2.18 Å and 6 O at 2.18 to 2.40 Å. Those two atoms are 2.18 Å apart.", "energy_eV": {"HSE06": 13692.193}, "of_which_Kumagai_Oba_correction_eV": 2.635}], "search": {"charges_tried": [-5, -4, -3, -2, -1, 0, 1, 2], "r2SCAN_relaxations_in_the_small_cell": 432, "r2SCAN_relaxations_in_the_main_cell": 35, "HSE06_relaxations": 34}, "host_crystal": {"lattice": "relaxed in r²SCAN", "primitive_cell_Å": ["5.1140 0.0000 -0.0063", "0.0000 5.1815 0.0000", "-0.8642 0.0000 5.2243"], "atoms_Å": ["Hf 0.8923 0.2168 1.5230", "Hf 3.3574 4.9648 3.6950", "Hf 3.7896 2.8075 1.0828", "Hf 0.4602 2.3740 4.1351", "O -0.1845 3.8465 2.7241", "O 4.4343 1.3350 2.4938", "O 4.0022 1.2557 5.1060", "O 0.2476 3.9258 0.1120", "O 1.6318 0.8613 3.4243", "O 2.6180 4.3202 1.7937", "O 2.1859 3.4521 4.4058", "O 2.0639 1.7294 0.8121"], "static_permittivity_in_r2SCAN_xx_yy_zz": [19.8, 18.3, 15.0], "supercells": {"small": {"atoms": 96, "nearest_image_Å": 10.6}, "main": {"atoms": 144, "nearest_image_Å": 12.4, "matrix": [[-1, 2, -1], [1, 2, 1], [2, -1, -1]], "k_point": [0.23, -0.23, -0.208]}, "large": {"atoms": 288, "nearest_image_Å": 15.9}}}, "notes_on_the_results": {"notes_with_values_in_HSE06_unless_they_name_another_method": ["Ca_Hf–F_O(+1) has more of the host's atoms off their sites than at -1, so its further carriers may be held by the rearranged host as much as by the defect.", "Ca_Hf–F_O(+2) has a state in which atoms of the host have joined or left their sites to take the further holes, which isn't counted. It would lie under the less positive charges for a Fermi level below 0.43 eV.", "Ca_Hf(0) has more of the host's atoms off their sites than at -2, so its further carriers may be held by the rearranged host as much as by the defect.", "Ca_Hf(+1) has a state in which atoms of the host have joined or left their sites to take the further holes, which isn't counted. It would lie under the less positive charges for a Fermi level below 0.74 eV.", "Ca_Hf(+2) has a state in which atoms of the host have joined or left their sites to take the further holes, which isn't counted. It would lie under the less positive charges for a Fermi level below 0.63 eV.", "As the cell gives it, F_O would also take the charge -2 within 0.3 eV of the conduction band. That isn't counted, as those electrons may be the host's own, and so may those of any level as near to that band.", "In HSE06 the host traps a hole by itself, 0.10 eV from the band's edge, so a further one that a defect holds no more than 0.05 eV deeper isn't counted."]}, "run_times": ["search of many r²SCAN relaxations, four at a time, in the small cell, 12 runs (96 atoms): 1,778 to 4,424 s each on 16 vCPUs (AMD EPYC).", "r²SCAN relaxation, in the main cell, 44 runs: 79 to 634 s each on 8 vCPUs (AMD EPYC, Intel Xeon).", "HSE06 band edges, in the primitive cell (12 atoms): 17 s on 32 vCPUs (AMD EPYC).", "r²SCAN band edges, in the primitive cell, 2 runs (12 atoms): 8 to 42 s each on 32 vCPUs (AMD EPYC).", "HSE06 relaxation, in the main cell, 35 runs: 7 to 39 s each on one H100.", "r²SCAN relaxation, in the large cell: 94 s on 32 vCPUs (AMD EPYC).", "r²SCAN relaxation, in the large cell, 5 runs: 7 to 22 s each on one H100.", "PBE0 relaxation, in the main cell, 6 runs: 6 to 14 s each on one H100.", "PBE0 band edges, in the primitive cell (12 atoms): 15 s on 32 vCPUs (AMD EPYC)."]}